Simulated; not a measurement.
{"formula": "NaAlB14", "space_group": "Imma", "property": "Bader charges", "method": {"name": "r²SCAN, with Bader's analysis of the density", "program": "our DFT code", "known_error": "In our tests on over 100 crystals, our DFT code's and VASP's mean charges of an element differed by 0.01 e in the median, and by about 0.3 e at most, in perchlorates, where our DFT code's match a calculation with all the electrons."}, "notes": ["Sites are numbered by element in the order of the structure's list, and are given only where an element's atoms differ by 0.05 e or more.", "A Bader charge is not an oxidation state: in a salt it's usually smaller, and in an alloy it also counts how the atoms share the space.", "Our own script averages the atoms' charges, and gives any maximum of the density on a bond between two like atoms of a non-metal or metalloid to those atoms.", "The remaining notes are on the crystal's structure and ground state.", "The gap in r²SCAN is typically 20 to 30% too narrow, by our tests."], "values": {"mean_charges_e": {"Na": 0.85, "Al": 2.44, "B": -0.24}, "charges_of_unlike_sites_e": {"B1": -0.51, "B2": -0.83, "B3": -0.08, "B4": -0.04, "B5": -0.07}, "mean_basin_volumes_Å3": {"Na": 7.5, "Al": 3.7, "B": 8.1}}, "structure": {"cell": {"a": 5.834, "b": 10.424, "c": 8.21}, "sites": [["Na", "4e", 0, 0.25, 0.6524], ["Al", "4c", 0.25, 0.25, 0.25], ["B", "8h", 0, 0.0857, 0.1673], ["B", "8h", 0, 0.1477, 0.3754], ["B", "8h", 0, 0.166, 0.9674], ["B", "16j", 0.1601, 0.06, 0.837], ["B", "16j", 0.2496, 0.0793, 0.0441]], "relaxed_in": "r²SCAN", "starting_structure": "a calculated one from the Materials Project"}, "ground_state": {"method": "r²SCAN", "program": "our DFT code", "energy_above_hull_meV_per_atom": 0, "magnetic_order": "none"}, "run_times": {"this_property": ["Our DFT code, r²SCAN single point with Bader charges (32 atoms, 192 k-points): 11 s on 16 vCPUs (AMD EPYC)."]}}